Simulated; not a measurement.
{"material": "amorphous SiO₂/largely crystalline HfO₂ with an oxide layer of 50% Ge and 50% In", "family": "dipole layers between amorphous silica and largely crystalline hafnia", "design": {"dopant": "In", "codopant": "Ge", "share": 50}, "added_cations_1e14_per_cm2": {"Ge": 3.63, "In": 3.63}, "method": "Learned potentials made this structure. NEP89 quenched the two films, and PET-MAD relaxed them, and then, with every mass set to 25 u, melted the middle of the stack at 5000 K, held it at 3200 K for 4.5 ps, cooled it to 1400 K in 9 ps and then to 100 K, and relaxed it. r²SCAN at 500 eV (PAW, Γ point, dipole correction) then relaxed it for up to 12 steps, towards 0.12 eV/Å. Atoms tagged 0 stayed where the potentials put them, and those tagged 2 moved as one body. The undoped stacks' and crystalline oxides' values were calculated beforehand in the DFT code, with the same PAW files. A threshold shift is the vacuum step of a blank, which is the same stack with a layer of HfO₂, less this stack's.", "check_against_measurements": "This method missed its check: for six elements, differences between mean shifts were 0.32 V off, where 0.25 was allowed and predicting no change gives 0.44. That supports a large change's direction, and not its size. The other quantities are unchecked. No measured shift was compared for Ge. No measured shift was compared for In.", "limits": "There is no silicon channel, gate metal or fixed charge, and the layer was put at the interface by hand. The potentials have no explicit long-range electrostatics. PET-MAD's energies favour large dipoles more than r²SCAN's do, so it probably exaggerates differences between layers. The slab's free faces can set its gap. The melt's height is fixed by an assumed volume for each oxide, which the added thickness mostly repeats.", "note": "This is one small glass. Its step scatters from glass to glass by 0.6 to 1.2 V, depending on the layer, so only the mean of many is a prediction. A state's shares are as the DFT code divides it among the atoms, and another division would give other shares.", "zero_of_the_shifts": "The blank only adds HfO₂ to HfO₂, which should shift nothing, yet its vacuum step lies 0.26 ± 0.05 V from that of the stack with no layer, for an unknown cause. So the zero of these shifts is unsure by about that much, and those from the blank were mostly more negative than the measured ones. This layer's mean shift is negative from the blank and positive from the stack with no layer, so the calculation doesn't show which way it moves a threshold.", "threshold_shift_of_all_cells_V": {"mean": -0.031, "standard_error": 0.067, "cells": 126, "mean_from_the_stack_with_no_layer": 0.234}, "r2SCAN": {"vacuum_step_hafnia_less_silica_eV": -1.95, "slab_gap_eV": 2.642, "highest_filled_state_shares": {"O": 0.96, "Si": 0.0, "Hf": 0.02, "In": 0.01, "Ge": 0.0}, "lowest_empty_state_shares": {"O": 0.49, "Si": 0.01, "Hf": 0.06, "In": 0.41, "Ge": 0.03}, "threshold_shift_V": 0.779, "largest_force_left_eV_per_angstrom": 0.066, "dopants": {"Ge": {"effective_coordination_number": 4.17, "oxygen_bond_angstrom": 1.775, "share_of_its_oxygens_on_Si": 0.19, "share_of_its_oxygens_on_Hf": 0.56}, "In": {"effective_coordination_number": 4.37, "oxygen_bond_angstrom": 2.109, "share_of_its_oxygens_on_Si": 0.17, "share_of_its_oxygens_on_Hf": 0.72}}, "Si_O_Si_bridges": 45, "oxygens_on_one_Si": 6, "O_O_bonds": 0}, "structure_from_the_learned_potentials": {"cell_angstrom": [10.5, 10.5, 29.0], "elements": "O O O O O Si Si O O O O O O O Si O O Si O O O Si Si Si Si O O Si O O O Si O Si O O O O O O O Si O O O Si O Si O O Si Si O O Si O Si O O Si Si O O O Si O Si O O Si O Si Hf Hf Hf Hf Hf O O O O Hf O O Hf O Hf Hf Hf O O O O Hf O Hf O O O O O O O O O O O O O O O Hf Hf O Hf O Hf O O O Hf O Hf O O O O Hf O Hf O Hf Hf Hf O O O O O O O O O Hf O O O O O In O O O In Ge Ge In Ge O O In O O O O Ge", "tags": "1110111100111110000111101000101100000110110110000100000100101100011000012121212121222121221112221112222122112112122122121111221111112122122122111111111111111111111111", "positions_angstrom": [[3.186, 8.206, 13.158], [2.588, 8.04, 10.55], [2.203, 4.606, 9.945], [6.349, 4.383, 5.692], [6.979, 8.987, 9.207], [3.268, 7.315, 11.836], [1.901, 4.611, 11.534], [4.797, 6.851, 11.446], [3.03, 7.819, 6.044], [0.044, 4.913, 8.422], [10.328, 0.376, 9.746], [8.364, 3.051, 12.028], [7.941, 10.119, 11.513], [6.786, 5.042, 11.362], [0.458, 10.381, 13.679], [4.617, 9.996, 6.212], [5.6, 1.878, 5.698], [1.66, 4.864, 8.479], [2.139, 3.711, 7.446], [2.359, 6.006, 12.162], [7.394, 7.538, 11.333], [6.882, 3.434, 11.369], [2.494, 9.119, 9.36], [7.954, 4.515, 5.956], [6.264, 6.472, 10.856], [3.749, 8.804, 8.393], [10.024, 2.492, 7.378], [2.183, 3.877, 5.825], [6.677, 2.84, 9.853], [4.959, 3.397, 7.771], [0.877, 10.134, 12.157], [9.85, 3.163, 11.32], [3.728, 3.622, 5.396], [8.817, 10.15, 6.092], [9.662, 0.844, 5.36], [1.021, 2.878, 5.23], [1.15, 9.013, 8.391], [5.564, 2.947, 12.208], [6.296, 6.478, 9.224], [2.187, 6.271, 7.883], [0.283, 4.427, 11.778], [4.085, 2.411, 11.668], [5.723, 0.973, 8.171], [9.416, 8.522, 9.887], [2.331, 0.106, 10.07], [6.803, 7.678, 8.243], [1.872, 5.429, 5.417], [10.202, 9.527, 8.875], [5.679, 7.827, 7.074], [3.783, 1.026, 12.403], [5.149, 3.364, 6.144], [10.038, 2.383, 5.75], [9.385, 9.998, 7.593], [8.171, 4.303, 7.572], [5.798, 0.552, 6.589], [4.178, 2.291, 10.041], [9.48, 3.697, 8.32], [8.848, 3.365, 5.21], [0.507, 2.014, 11.476], [4.233, 8.568, 6.879], [7.941, 8.828, 10.53], [9.34, 3.17, 9.798], [7.244, 10.468, 6.209], [8.555, 5.945, 5.44], [9.135, 7.288, 6.159], [2.883, 3.447, 12.108], [5.391, 2.367, 8.962], [8.223, 7.359, 7.518], [0.26, 7.228, 6.336], [1.817, 6.752, 6.372], [8.934, 8.699, 5.357], [0.965, 0.582, 10.854], [0.962, 1.287, 23.354], [5.087, 4.749, 19.68], [3.557, 3.037, 22.269], [10.138, 8.183, 19.694], [8.805, 6.537, 22.246], [3.681, 3.202, 20.141], [2.44, 4.786, 21.973], [6.496, 9.622, 19.397], [7.685, 4.788, 21.961], [2.457, 2.911, 18.55], [4.928, 3.041, 23.742], [7.37, 10.031, 23.779], [6.222, 1.285, 23.365], [9.24, 10.053, 20.172], [3.558, 6.539, 22.266], [7.776, 3.103, 18.112], [8.803, 10.037, 22.245], [2.114, 3.035, 23.79], [1.232, 4.819, 17.821], [4.368, 6.972, 15.359], [3.843, 4.872, 17.986], [6.222, 4.787, 23.362], [10.172, 3.037, 23.721], [0.966, 4.784, 23.356], [4.069, 1.32, 18.279], [0.933, 9.135, 14.54], [9.629, 2.292, 17.667], [4.967, 1.293, 21.784], [4.967, 8.287, 21.782], [7.371, 6.537, 23.777], [2.113, 6.537, 23.783], [4.028, 9.995, 20.144], [7.686, 8.286, 21.958], [10.214, 1.29, 21.764], [1.483, 0.947, 18.846], [8.907, 3.009, 20.094], [10.215, 8.291, 21.766], [9.851, 5.951, 15.756], [2.252, 9.98, 16.5], [6.224, 8.284, 23.361], [6.032, 8.362, 15.351], [7.37, 3.038, 23.779], [0.966, 8.288, 23.353], [3.729, 6.504, 20.137], [3.555, 10.04, 22.265], [4.926, 10.04, 23.737], [8.614, 8.142, 18.309], [2.112, 10.038, 23.786], [2.871, 10.024, 18.366], [9.077, 6.517, 20.234], [5.509, 1.091, 19.629], [6.231, 3.089, 19.571], [10.173, 6.538, 23.72], [4.926, 6.539, 23.742], [0.936, 3.138, 19.79], [5.243, 8.068, 19.695], [6.958, 9.447, 16.673], [2.458, 6.686, 18.467], [6.469, 3.849, 16.859], [10.229, 4.801, 19.648], [8.803, 3.038, 22.246], [10.087, 1.383, 19.497], [2.439, 1.289, 21.971], [10.214, 4.785, 21.768], [7.15, 8.708, 13.813], [2.441, 8.291, 21.972], [4.965, 4.792, 21.783], [1.474, 8.599, 18.853], [10.17, 10.043, 23.719], [7.686, 1.286, 21.968], [7.276, 1.099, 18.409], [2.774, 8.419, 15.093], [3.885, 2.686, 14.864], [6.809, 1.0, 13.912], [1.077, 1.309, 14.441], [6.171, 6.38, 19.22], [9.654, 10.312, 17.824], [0.437, 0.727, 16.531], [1.548, 4.364, 14.838], [1.936, 6.875, 16.4], [8.798, 4.862, 18.239], [4.821, 0.96, 14.152], [2.174, 2.72, 14.988], [7.878, 9.855, 18.101], [5.15, 5.258, 16.237], [7.779, 10.243, 13.273], [4.445, 9.637, 15.108], [1.816, 2.364, 16.668], [8.408, 6.489, 17.103], [3.972, 8.194, 18.111], [6.766, 6.589, 16.006], [9.379, 0.13, 13.919], [0.964, 6.422, 19.745], [0.914, 5.407, 16.126]]}, "structure_after_r2SCAN": {"cell_angstrom": [10.5, 10.5, 29.0], "elements": "O O O O O Si Si O O O O O O O Si O O Si O O O Si Si Si Si O O Si O O O Si O Si O O O O O O O Si O O O Si O Si O O Si Si O O Si O Si O O Si Si O O O Si O Si O O Si O Si Hf Hf Hf Hf Hf O O O O Hf O O Hf O Hf Hf Hf O O O O Hf O Hf O O O O O O O O O O O O O O O Hf Hf O Hf O Hf O O O Hf O Hf O O O O Hf O Hf O Hf Hf Hf O O O O O O O O O Hf O O O O O In O O O In Ge Ge In Ge O O In O O O O Ge", "tags": "1110111100111110000111101000101100000110110110000100000100101100011000012121212121222121221112221112222122112112122122121111221111112122122122111111111111111111111111", "positions_angstrom": [[3.226, 8.049, 13.198], [2.596, 7.998, 10.56], [2.222, 4.549, 9.93], [6.349, 4.383, 5.692], [6.988, 8.962, 9.241], [3.287, 7.23, 11.816], [1.956, 4.505, 11.524], [4.818, 6.812, 11.417], [3.03, 7.819, 6.044], [0.044, 4.913, 8.422], [10.326, 0.31, 9.83], [8.389, 3.01, 12.013], [8.046, 9.998, 11.569], [6.757, 4.98, 11.358], [0.674, 10.294, 13.759], [4.617, 9.996, 6.212], [5.6, 1.878, 5.698], [1.66, 4.864, 8.479], [2.139, 3.711, 7.446], [2.412, 5.904, 12.147], [7.418, 7.462, 11.324], [6.915, 3.377, 11.346], [2.494, 9.087, 9.366], [7.954, 4.515, 5.956], [6.277, 6.418, 10.83], [3.749, 8.804, 8.393], [10.024, 2.492, 7.378], [2.183, 3.877, 5.825], [6.71, 2.827, 9.818], [4.959, 3.397, 7.771], [1.02, 10.013, 12.225], [9.886, 3.087, 11.33], [3.728, 3.622, 5.396], [8.817, 10.15, 6.092], [9.662, 0.844, 5.36], [1.021, 2.878, 5.23], [1.15, 9.013, 8.391], [5.637, 2.815, 12.193], [6.306, 6.454, 9.203], [2.187, 6.271, 7.883], [0.344, 4.33, 11.791], [4.147, 2.305, 11.672], [5.723, 0.973, 8.171], [9.438, 8.46, 9.848], [2.34, 0.065, 10.093], [6.803, 7.678, 8.243], [1.872, 5.429, 5.417], [10.202, 9.527, 8.875], [5.679, 7.827, 7.074], [3.874, 0.898, 12.39], [5.149, 3.364, 6.144], [10.038, 2.383, 5.75], [9.385, 9.998, 7.593], [8.171, 4.303, 7.572], [5.798, 0.552, 6.589], [4.216, 2.235, 10.045], [9.48, 3.697, 8.32], [8.848, 3.365, 5.21], [0.496, 1.902, 11.557], [4.233, 8.568, 6.879], [7.985, 8.752, 10.533], [9.409, 3.13, 9.797], [7.244, 10.468, 6.209], [8.555, 5.945, 5.44], [9.135, 7.288, 6.159], [2.94, 3.338, 12.094], [5.405, 2.363, 8.952], [8.223, 7.359, 7.518], [0.26, 7.228, 6.336], [1.817, 6.752, 6.372], [8.934, 8.699, 5.357], [0.986, 0.486, 10.924], [1.455, 0.776, 23.487], [5.552, 4.255, 19.763], [4.049, 2.526, 22.402], [10.585, 7.689, 19.827], [9.298, 6.026, 22.379], [4.146, 2.74, 20.249], [2.933, 4.275, 22.107], [6.938, 9.144, 19.536], [8.178, 4.277, 22.094], [2.911, 2.366, 18.677], [5.42, 2.53, 23.876], [7.862, 9.52, 23.912], [6.714, 0.775, 23.498], [9.714, 9.55, 20.309], [4.05, 6.028, 22.399], [8.237, 2.634, 18.248], [9.296, 9.526, 22.378], [2.606, 2.524, 23.923], [1.637, 4.421, 17.959], [4.717, 6.704, 15.406], [4.268, 4.453, 18.096], [6.715, 4.276, 23.496], [10.664, 2.526, 23.854], [1.459, 4.274, 23.489], [4.539, 0.818, 18.44], [1.187, 9.164, 14.79], [10.057, 1.8, 17.781], [5.459, 0.782, 21.917], [5.46, 7.776, 21.915], [7.863, 6.026, 23.91], [2.605, 6.026, 23.916], [4.499, 9.483, 20.294], [8.179, 7.776, 22.091], [10.706, 0.78, 21.897], [1.949, 0.45, 18.981], [9.376, 2.512, 20.221], [10.707, 7.78, 21.899], [10.155, 5.704, 16.058], [2.77, 9.5, 16.668], [6.716, 7.774, 23.494], [6.421, 8.082, 15.436], [7.863, 2.527, 23.912], [1.458, 7.777, 23.487], [4.225, 6.002, 20.271], [4.048, 9.529, 22.398], [5.419, 9.529, 23.87], [9.01, 7.683, 18.48], [2.604, 9.527, 23.92], [3.333, 9.52, 18.551], [9.541, 6.019, 20.354], [5.99, 0.599, 19.78], [6.698, 2.593, 19.718], [10.665, 6.027, 23.853], [5.419, 6.028, 23.875], [1.398, 2.633, 19.896], [5.711, 7.573, 19.829], [7.357, 9.093, 16.809], [2.899, 6.209, 18.608], [6.892, 3.614, 17.136], [10.722, 4.314, 19.775], [9.296, 2.527, 22.379], [10.53, 0.887, 19.582], [2.931, 0.778, 22.104], [10.707, 4.274, 21.901], [7.55, 8.483, 13.921], [2.934, 7.78, 22.106], [5.457, 4.281, 21.916], [1.926, 8.121, 19.013], [10.663, 9.532, 23.852], [8.178, 0.776, 22.101], [7.775, 0.625, 18.61], [3.136, 8.088, 15.166], [4.153, 2.407, 14.894], [6.98, 0.774, 13.955], [1.324, 1.19, 14.47], [6.655, 5.9, 19.288], [10.114, 9.826, 17.938], [0.917, 0.146, 16.578], [1.8, 4.06, 15.031], [2.326, 6.514, 16.541], [9.272, 4.358, 18.399], [4.989, 0.67, 14.073], [2.451, 2.439, 15.132], [8.336, 9.382, 18.234], [5.507, 4.95, 16.358], [8.017, 10.061, 13.333], [4.81, 9.304, 15.053], [2.238, 1.877, 16.788], [8.589, 5.97, 17.396], [4.44, 7.7, 18.261], [7.087, 6.29, 16.127], [9.59, 0.014, 13.968], [1.449, 5.944, 19.934], [1.213, 5.105, 16.326]]}, "run_times": ["melt and quench of 2 cells with the learned potential PET-MAD, 64 runs (166 atoms): 2,093 to 8,731 s each on 4 vCPUs (AMD EPYC, Intel Xeon).", "r²SCAN relaxation, 128 runs (166 atoms): 123 to 1,197 s each on 16 vCPUs (AMD EPYC, Intel Xeon).", "HSE06 single point, 4 runs (166 atoms): 577 to 977 s each on 16 vCPUs (AMD EPYC, Intel Xeon)."]}